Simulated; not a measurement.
{"molecule": "IrCl", "what": "How iridium monochloride ionises, takes up an electron and breaks into ions, in the gas", "formula": "ClIr", "about": "Each species is calculated as one molecule in vacuum, in its lowest form found. Molecules are chosen to fill series, and some have never been made.", "series": ["The ions of MCl, in the gas", "The ions of IrX, in the gas", "The ions of IrOₙCl, in the gas", "The ions of IrHₙCl, in the gas", "The ions of IrFₙCl, in the gas", "The ions of IrClₙ, in the gas", "The ions of IrClBrₙ, in the gas", "The ions of IrCl(CO)ₙ, in the gas", "The ions of IrCl(PF3)ₙ, in the gas", "Ions by the loss of Cl from MCl, in the gas", "Ions by the loss of X from IrX, in the gas", "Ions by the loss of Cl from IrOₙCl, in the gas", "Ions by the loss of Cl from IrHₙCl, in the gas", "Ions by the loss of Cl from IrFₙCl, in the gas", "Ions by the loss of Cl from IrClₙ, in the gas", "Ions by the loss of Cl from IrClBrₙ, in the gas", "Ions by the loss of Cl from IrCl(CO)ₙ, in the gas", "Ions by the loss of Cl from IrCl(PF3)ₙ, in the gas"], "method": {"program": "PySCF 2.15.1, with density fitting. Our own code converges most of its orbitals, by direct minimisation, moves the atoms, and does some of its sums in a faster order.", "structures": "Relaxed in ωB97X-D3(BJ) and def2-TZVP (def2-SVP on C and H past 12 atoms), with core potentials beyond Kr, and with diffuse s and p functions for an anion. Differences of its forces gave the harmonic vibrations. Hirshfeld's charges and spins rest on spherical, spin-restricted Hartree–Fock atoms in their ground configurations, with fractional fillings.", "search": "A neutral's shapes, conformers and spins were searched with the learned potential OrbMol-v2, and then with DFT. Each ion was relaxed in its likely spins, first in def2-SVP, from the neutral's structure, from forms that the potential proposed and, with up to 8 atoms, from stretched and bent ones. It's the lowest form that any start reached, even if its bonds changed. Other isomers weren't searched for, and may lie lower.", "energies": "Differences of single points on those structures, with all electrons and scalar relativity (X2C), in x2c-TZVPPall with diffuse s, p and d functions (on H, x2c-TZVPall with a diffuse s). Each electronic state is the lowest found in ωB97X-D3(BJ), and the other methods start from it. Open shells are unrestricted, and so is a singlet where that was found to lower it. The main method is ωB97M-V, whose VV10 term is added after convergence, and B2GP-PLYP is a double hybrid. Each species has the spin that is lowest in ωB97M-V, unless all three other functionals put another lower. PBE0, and r²SCAN more so, tend to spread a hole or an extra electron too widely, which makes such ions too stable. An anion counts only if it holds its electron, in ωB97M-V and at its own structure, since the energy of one that doesn't depends on the basis.", "CCSD(T)": "On BHandHLYP's determinant of the same state, in x2c-QZVPPall with diffuse s to f functions (on H, x2c-TZVPPall with diffuse s and p). The empty orbitals are cut to the natural ones with fillings over about 10⁻⁴, and MP2 adds the rest. The valence is correlated, with the outer core of groups 1 to 12 and the filled d shell of groups 13 and 14. It isn't extrapolated to a complete basis.", "shared_terms": "Every method's value includes the same spin–orbit shift, from two-component X2C with Boettger's screening, in a split-valence basis, with 30% exact and 70% non-collinear Slater exchange, whose spin part is scaled where a transition metal's spin would otherwise change. In tests that scaling itself lowered a state by up to 0.14 eV (2% of an ionisation energy), and which states had it isn't recorded. The shift can also miss much of a degenerate level's lowering, which matters most in small radicals of heavy metals. Adiabatic values and thresholds are for 0 K, with the same unscaled zero-point energies. Vertical ones have none. An affinity is positive where the anion lies below the neutral.", "neutrals_whose_search_was_refined_in_PBE0-D3(BJ)_in_dft": ["IrCl"]}, "checks_against_measurements": ["On 24 measured vertical ionisation energies of transition metals' compounds (d⁰ and d¹⁰ halides and oxides, metallocenes and two carbonyls), ωB97M-V is off by a mean of 0.22 eV (2.3%), which passes the limit of 5% that was set beforehand, as do its trends. It had no case like this one, so this counts as unchecked.", "On 23 measured adiabatic ionisation energies of transition metals' compounds (small oxides, carbonyls, Cp compounds and three monofluorides), ωB97M-V is off by a mean of 0.22 eV (2.9%), which passes the limit of 5% that was set beforehand, as do its trends. It had no case like this one, so this counts as unchecked.", "On 36 measured adiabatic electron affinities of transition metals' compounds (mostly oxides and carbonyls, with only two halides), ωB97M-V is off by a mean of 0.20 eV (9.8%), which passes the limit of 12% that was set beforehand, as do its trends. It had no case like this one, so this counts as unchecked.", "On 14 measured vertical detachment energies (two thirds of them of metal halides' closed-shell anions), ωB97M-V is off by a mean of 0.13 eV (2.7%), but that is too few to judge. It gave no value for 1 more. Its mean signed error is -2.0%, and its largest is 0.22 eV. Its differences between related molecules are 17% off, and 5 of the 5 that are clearly not zero have the right sign. The other methods' mean errors are PBE0-D3(BJ) 11.1% on 14, r²SCAN-D4 15.0% on 14, B2GP-PLYP-D3(BJ) 5.4% on 14, CCSD(T) 1.2% on 14.", "On 16 measured thresholds of dissociative ionisation (of halomethanes, three hydrides and three carbonyls), ωB97M-V is off by a mean of 0.25 eV (2.1%), which passes the limit of 3% that was set beforehand, as do its trends. It had no case like this one, so this counts as unchecked.", "Vertical affinities and the other thresholds have no check of their own."], "check_of_the_search": "120 of these molecules, of up to 25 atoms, were drawn at random and calculated again from other starts, with twice the search. Of 63 main-group ones, 59 kept their ionisation energies and adiabatic affinity within 0.05 eV (about 0.5% of an ionisation energy), and in 1 a value changed by over 0.2 eV or only one search found the ion. Of 57 with a transition metal, 54 kept their ionisation energies and adiabatic affinity within 0.05 eV (about 0.5% of an ionisation energy), and in none a value changed by over 0.2 eV or only one search found the ion.", "check_in_a_second_code": "Psi4 1.11 repeated ωB97M-V's single points for 56 small molecules drawn at random, from its own first guess and with no search for the electronic state. Of 99 adiabatic ionisation energies and affinities, 88 agree within 0.02 eV (about 0.2% of an ionisation energy, or 1% of an affinity), and 9 differ by over 0.1 eV. In 8 of those Psi4's total energies are the higher, as they would be if it stopped in a higher state. The median difference is 0.3 meV. ", "doubts": ["Some of these results are doubtful; see the notes after them."], "ionisation": {"vertical_ionisation_energy": {"eV": {"ωB97M-V": 9.13, "PBE0-D3(BJ)": 9.03, "r²SCAN-D4": 9.11, "B2GP-PLYP-D3(BJ)": 9.12, "CCSD(T)": 9.08}, "agreement": "They agree on its sign, and span 0.10 eV (1% of ωB97M-V's).", "of_which_eV": {"spin–orbit": 0.01}}, "adiabatic_ionisation_energy": {"eV": {"ωB97M-V": 9.02, "PBE0-D3(BJ)": 8.96, "r²SCAN-D4": 9.05, "B2GP-PLYP-D3(BJ)": 9.09, "CCSD(T)": 9.03}, "agreement": "They agree on its sign, and span 0.13 eV (1% of ωB97M-V's).", "of_which_eV": {"zero-point": 0.0, "spin–orbit": -0.03}}, "the_ion's_relaxation_from_the_neutral's_structure_in_ωB97M-V_eV": -0.08, "the_orbital_that_is_emptied_in_ωB97M-V": {"percent_on": {"Ir 5d": 84, "Cl 3p": 13}, "rms_radius_Å": 1.3, "without_that_electron_it_is_a": "quartet"}}, "attachment": {"vertical_electron_affinity": {"eV": {"ωB97M-V": 1.53, "PBE0-D3(BJ)": 1.67, "r²SCAN-D4": 1.77, "B2GP-PLYP-D3(BJ)": 1.66, "CCSD(T)": 1.8}, "agreement": "They agree on its sign, and span 0.27 eV (18% of ωB97M-V's).", "of_which_eV": {"spin–orbit": -0.22}}, "adiabatic_electron_affinity": {"eV": {"ωB97M-V": 1.75, "PBE0-D3(BJ)": 1.84, "r²SCAN-D4": 1.94, "B2GP-PLYP-D3(BJ)": 1.87, "CCSD(T)": 1.99}, "agreement": "They agree on its sign, and span 0.24 eV (14% of ωB97M-V's).", "of_which_eV": {"zero-point": 0.01, "spin–orbit": -0.16}}, "anion's_vertical_detachment_energy": {"eV": {"ωB97M-V": 1.93, "PBE0-D3(BJ)": 2.08, "r²SCAN-D4": 2.22, "B2GP-PLYP-D3(BJ)": 2.09, "CCSD(T)": 2.19}, "agreement": "They agree on its sign, and span 0.29 eV (15% of ωB97M-V's).", "of_which_eV": {"spin–orbit": -0.23}}, "the_ion's_relaxation_from_the_neutral's_structure_in_ωB97M-V_eV": -0.16, "the_extra_electron's_orbital_in_the_relaxed_anion_in_ωB97M-V": {"percent_on": {"Ir 6s": 52, "Cl 3p": 18, "Ir 5d": 13, "beyond the free atoms' filled and partly filled shells": 14}, "rms_radius_Å": 2.1, "without_that_electron_it_is_a": "triplet"}}, "breaking": {"a_threshold_is": "The least energy that an electron has to bring, for two parts at rest in their lowest forms. An ion can appear later than that, since no barrier or rate of breaking is calculated, and attachment happens only at the molecule's resonances, which aren't calculated either. A negative threshold means that the step gives out energy. To break a bond into neutrals or an ion pair, an electron usually has to excite the molecule first, which can take several eV more than the energy given. Only the breaks that are listed were calculated, and another, such as one within a ligand or the loss of H2 or HX, may need less.", "breaks": [{"parts": [{"species": "Ir", "name": "iridium atom", "spins": {"Ir": "quartet", "Ir⁺": "quintet", "Ir⁻": "triplet"}, "in_ωB97M-V_eV": {"adiabatic ionisation energy": 8.86, "adiabatic electron affinity": 1.39}}, {"species": "Cl", "name": "chlorine atom", "spins": {"Cl": "doublet", "Cl⁺": "triplet", "Cl⁻": "singlet"}, "in_ωB97M-V_eV": {"adiabatic ionisation energy": 12.99, "adiabatic electron affinity": 3.59}}], "thresholds": [{"bond dissociation energy at 0 K": "IrCl → Ir + Cl", "eV": {"ωB97M-V": 3.61, "PBE0-D3(BJ)": 3.49, "r²SCAN-D4": 3.71, "B2GP-PLYP-D3(BJ)": 3.46, "CCSD(T)": 3.45}, "agreement": "They agree on its sign, and span 0.26 eV (7% of ωB97M-V's).", "of_which_eV": {"zero-point": -0.02, "spin–orbit": -0.03}}, {"dissociative ionisation": "e⁻ + IrCl → Ir⁺ + Cl + 2 e⁻", "eV": {"ωB97M-V": 12.47, "PBE0-D3(BJ)": 12.35, "r²SCAN-D4": 12.55, "B2GP-PLYP-D3(BJ)": 12.27, "CCSD(T)": 12.12}, "agreement": "They agree on its sign, and span 0.43 eV (3% of ωB97M-V's).", "of_which_eV": {"zero-point": -0.02, "spin–orbit": 0.03}, "dissociation_energy_of_IrCl⁺_into_these_in_ωB97M-V_eV": 3.45}, {"dissociative ionisation": "e⁻ + IrCl → Ir + Cl⁺ + 2 e⁻", "eV": {"ωB97M-V": 16.59, "PBE0-D3(BJ)": 16.46, "r²SCAN-D4": 16.74, "B2GP-PLYP-D3(BJ)": 16.35, "CCSD(T)": 16.35}, "agreement": "They agree on its sign, and span 0.39 eV (2% of ωB97M-V's).", "of_which_eV": {"zero-point": -0.02, "spin–orbit": 0.0}, "dissociation_energy_of_IrCl⁺_into_these_in_ωB97M-V_eV": 7.57}, {"dissociative attachment": "e⁻ + IrCl → Ir⁻ + Cl", "eV": {"ωB97M-V": 2.21, "PBE0-D3(BJ)": 2.08, "r²SCAN-D4": 2.12, "B2GP-PLYP-D3(BJ)": 1.96, "CCSD(T)": 1.8}, "agreement": "They agree on its sign, and span 0.41 eV (19% of ωB97M-V's).", "of_which_eV": {"zero-point": -0.02, "spin–orbit": 0.2}, "dissociation_energy_of_IrCl⁻_into_these_in_ωB97M-V_eV": 3.97}, {"dissociative attachment": "e⁻ + IrCl → Ir + Cl⁻", "eV": {"ωB97M-V": 0.02, "PBE0-D3(BJ)": -0.03, "r²SCAN-D4": 0.14, "B2GP-PLYP-D3(BJ)": -0.05, "CCSD(T)": -0.07}, "agreement": "They disagree on its sign, and span 0.21 eV.", "of_which_eV": {"zero-point": -0.02, "spin–orbit": 0.01}, "dissociation_energy_of_IrCl⁻_into_these_in_ωB97M-V_eV": 1.77}, {"ion pair": "e⁻ + IrCl → Ir⁺ + Cl⁻ + e⁻", "eV": {"ωB97M-V": 8.88, "PBE0-D3(BJ)": 8.83, "r²SCAN-D4": 8.98, "B2GP-PLYP-D3(BJ)": 8.76, "CCSD(T)": 8.6}, "agreement": "They agree on its sign, and span 0.38 eV (4% of ωB97M-V's).", "of_which_eV": {"zero-point": -0.02, "spin–orbit": 0.07}}]}], "notes": ["In ωB97M-V the lowest dissociative ionisation here is e⁻ + IrCl → Ir⁺ + Cl + 2 e⁻, at 12.47 eV. It's the lowest in the other methods too.", "In ωB97M-V the lowest dissociative attachment here is e⁻ + IrCl → Ir + Cl⁻, at 0.02 eV. It's the lowest in the other methods too."]}, "structures": [{"species": "IrCl", "spin": "triplet", "⟨S²⟩_in_ωB97M-V": 2.01, "spins_relaxed": ["singlet", "triplet"], "electronic_energies_of_other_low_spins_over_this_one_eV": {"singlet": {"ωB97M-V": 0.36, "PBE0-D3(BJ)": 0.33, "r²SCAN-D4": 0.36, "B2GP-PLYP-D3(BJ)": 0.4, "note": "This is a mixture of spins (⟨S²⟩ is 1.00 in ωB97M-V), so the pure singlet's gap may differ much. It's probably about twice as large."}}, "in_ωB97X-D3(BJ)": {"parts": [{"part": "Ir", "count": 1, "Hirshfeld_charge_e": 0.17, "Hirshfeld_spin": 1.88}, {"part": "Cl", "count": 1, "distances_Å": {"Ir–Cl": 2.179}, "Hirshfeld_charge_e": -0.17, "Hirshfeld_spin": 0.12}], "zero_point_energy_eV": 0.025, "harmonic_wavenumbers_cm⁻¹": "398", "atoms_Å": "Ir 0.000 0.000 0.000; Cl -2.148 -0.001 -0.364"}}, {"species": "IrCl⁺", "spin": "quartet", "⟨S²⟩_in_ωB97M-V": 3.76, "spins_relaxed": ["doublet", "quartet", "sextet"], "electronic_energies_of_other_low_spins_over_this_one_eV": {"doublet": {"ωB97M-V": 0.47, "PBE0-D3(BJ)": 0.44, "r²SCAN-D4": 0.42, "B2GP-PLYP-D3(BJ)": 0.44, "note": "This is a mixture of spins (⟨S²⟩ is 1.66 in ωB97M-V), so the pure doublet's gap may differ much."}}, "starts_relaxed": {"by DFT": 9}, "in_ωB97X-D3(BJ)": {"parts": [{"part": "Ir", "count": 1, "Hirshfeld_charge_e": 0.87, "Hirshfeld_spin": 2.59}, {"part": "Cl", "count": 1, "distances_Å": {"Ir–Cl": 2.123}, "Hirshfeld_charge_e": 0.13, "Hirshfeld_spin": 0.41}], "zero_point_energy_eV": 0.028, "harmonic_wavenumbers_cm⁻¹": "451", "atoms_Å": "Ir 0.000 0.000 0.000; Cl -2.101 0.067 -0.300"}}, {"species": "IrCl⁻", "spin": "quartet", "⟨S²⟩_in_ωB97M-V": 3.76, "spins_relaxed": ["doublet", "quartet"], "electronic_energies_of_other_low_spins_over_this_one_eV": {"doublet": {"ωB97M-V": 0.08, "PBE0-D3(BJ)": 0.13, "r²SCAN-D4": 0.22, "B2GP-PLYP-D3(BJ)": 0.2}}, "starts_relaxed": {"by DFT": 8}, "in_ωB97X-D3(BJ)": {"parts": [{"part": "Ir", "count": 1, "Hirshfeld_charge_e": -0.54, "Hirshfeld_spin": 2.81}, {"part": "Cl", "count": 1, "distances_Å": {"Ir–Cl": 2.368}, "Hirshfeld_charge_e": -0.46, "Hirshfeld_spin": 0.2}], "zero_point_energy_eV": 0.016, "harmonic_wavenumbers_cm⁻¹": "260", "atoms_Å": "Ir 0.000 0.000 0.000; Cl -2.344 0.069 -0.329"}}], "notes_on_the_results": {"doubts": ["ωB97M-V is 0.41 eV from CCSD(T) for e⁻ + IrCl → Ir⁻ + Cl, so the main value is unsure.", "The spin–orbit shift, which is only rough for a transition metal's ions, is 0.23 eV for the anion's vertical detachment energy (and over 0.1 eV for the adiabatic electron affinity, the vertical electron affinity and 1 threshold).", "The doublet of IrCl⁻ lies too close to its quartet to be sure of its spin.", "The methods disagree on the spin of Ir⁺: the triplet is lower in ωB97M-V, by up to 0.13 eV. The relaxed Ir⁺ is taken as the quintet in every method.", "The lowest state of IrCl⁺ at the neutral's structure differs from the neutral's by more than one electron's orbital, so a spectrum's first strong band may be another's."]}, "run_times": ["ωB97X-D3(BJ) relaxations of a neutral species, with its vibrations, and its single points in four functionals and with spin–orbit coupling, and its ions at that structure, its Hartree–Fock orbitals and its dipole in small fields, in PySCF, 3 runs (1 to 2 atoms): 20 to 523 s each on 4 vCPUs (AMD EPYC, Intel Xeon).", "CCSD(T) in a quadruple-zeta basis, in PySCF, 3 runs (2 atoms): 127 to 381 s each on 8 vCPUs (AMD EPYC, Intel Xeon).", "ωB97X-D3(BJ) relaxations of a cation, with its vibrations, and its single points in four functionals and with spin–orbit coupling, in PySCF, 3 runs (1 to 2 atoms): 14 to 319 s each on 4 vCPUs (AMD EPYC).", "ωB97X-D3(BJ) relaxations of an anion, with its vibrations, and its single points in four functionals and with spin–orbit coupling, in PySCF, 3 runs (1 to 2 atoms): 13 to 299 s each on 4 vCPUs (AMD EPYC, Intel Xeon).", "CCSD(T) in a quadruple-zeta basis, in PySCF, 6 runs (1 atoms): 6 to 87 s each on 4 vCPUs (AMD EPYC)."]}